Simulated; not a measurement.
{"series": "Wet etching of Si(CH₃)(OH)₂–OSiH₃, with no further water molecules", "what_changes": "the etchant", "about": "These values are gathered from the members' own records, and the series may have further members that aren't given here. A pair of members is compared in the methods that have both. The methods disagree on it if two put it in opposite orders, each by more than any stated margin, and it's otherwise too close to tell if one is within that margin. Signs are counted likewise. A percentage is null where the mean size is within the margin. Agreement between methods doesn't show that they're right.", "quantities": [{"quantity": "the free-energy barrier at 25 °C, in kJ/mol, as the largest rise from the separate reactants, their complex or an intermediate", "methods_and_checks": ["Each cluster is a free molecule, whose name gives the bond that breaks after a dash, or as atoms 1 and 2 of its SMILES, and one step's rate isn't a film's etch rate. The functionals' values are def2-TZVPD single points by PySCF 2.15.1, in SMD water unless another continuum is named, on B3LYP-D4's structures, which a learned potential proposed, and with B3LYP-D4's vibrations. Any CCSD(T) is Psi4 1.11's DLPNO, with MP2's correction to the basis limit and ωB97M-V's solvation. The separate reactants are the cluster alone, and the etchant with its waters, each at 1 mol/L but for water, which is pure. Every method's barrier is along the path whose top is the lowest found by ωB97M-V, though it may start from a minimum beside that path, and every method's highest free energy is on that same path, which needn't be the lowest by the other methods. These calculations missed their check against measurements. ωB97M-V's barriers are 13 kJ/mol (17%) off on average for molecules in water, and order 49 of 53 clearly different pairs rightly, but its differences are about as far off as the measured ones are large. Against films' etch rates it's 27 kJ/mol (30%) off for Si, Ge and their compounds, and 44 (54%) too low for metals' oxides. It orders only 24 of 35 clear pairs of films rightly, and wrongly makes nitride faster than silica in dilute HF, and Ge slower than Si in H₂O₂.", {"for": ["OH⁻", "H₃O⁺ (hydrolysis)", "F⁻", "HF₂⁻"], "about": "The continuum alone hydrates a small ion too weakly, so with few waters the separate reactants lie too high, by tens of kJ/mol where there are none, and the levels above them are too low. The barrier can still be much higher, with so little water to carry a proton or hydrate the group that leaves."}, {"for": ["OH⁻", "H₃O⁺ (hydrolysis)"], "about": "Water's own path also runs in such a bath, so a barrier above water's doesn't mean that this etchant slows the step."}], "members": [{"member": "water", "note": "Associative.", "ωB97M-V": 150.6, "PBE0-D3(BJ)": 148.3, "r²SCAN-D4": 144.3, "LC-ωPBE-D3(BJ)": 153.4, "CCSD(T)": 159.6, "ωB97M-V in C-PCM": 152.3}, {"member": "OH⁻", "note": "Associative.", "ωB97M-V": 56.3, "PBE0-D3(BJ)": 62.3, "r²SCAN-D4": 60.1, "LC-ωPBE-D3(BJ)": 61.2, "CCSD(T)": 60.1, "ωB97M-V in C-PCM": 53.2}, {"member": "H₃O⁺ (hydrolysis)", "note": "Associative.", "ωB97M-V": 69.5, "PBE0-D3(BJ)": 80.0, "r²SCAN-D4": 80.4, "LC-ωPBE-D3(BJ)": 76.1, "CCSD(T)": 70.9, "ωB97M-V in C-PCM": 55.3}, {"member": "HF", "note": "Associative.", "ωB97M-V": 96.6, "PBE0-D3(BJ)": 99.0, "r²SCAN-D4": 91.8, "LC-ωPBE-D3(BJ)": 98.8, "CCSD(T)": 108.1, "ωB97M-V in C-PCM": 102.0}, {"member": "F⁻", "note": "Associative.", "ωB97M-V": 33.8, "PBE0-D3(BJ)": 39.3, "r²SCAN-D4": 35.5, "LC-ωPBE-D3(BJ)": 42.5, "CCSD(T)": 31.3, "ωB97M-V in C-PCM": 36.6}, {"member": "HF₂⁻", "note": "Associative.", "ωB97M-V": 42.8, "PBE0-D3(BJ)": 52.4, "r²SCAN-D4": 49.2, "LC-ωPBE-D3(BJ)": 48.6, "CCSD(T)": 42.9, "ωB97M-V in C-PCM": 45.7}, {"member": "H₃PO₄", "note": "Direct.", "ωB97M-V": 99.0, "PBE0-D3(BJ)": 97.5, "r²SCAN-D4": 97.7, "LC-ωPBE-D3(BJ)": 96.5, "CCSD(T)": 104.1, "ωB97M-V in C-PCM": 97.1}], "agreement": {"margin": 4.0, "all methods": {"on_each_member's_sign": {"agree": 7, "disagree": 0}, "on_each_pair's_order": {"agree": 19, "disagree": 1, "too_close_to_tell": 1}}, "PBE0-D3(BJ) against ωB97M-V": {"on_each_member's_sign": {"agree": 7, "disagree": 0}, "on_each_pair's_order": {"agree": 20, "disagree": 0, "too_close_to_tell": 1}, "mean_difference": 4.31, "mean_absolute_difference_as_percent_of_the_mean_size": 6.9, "mean_absolute_difference_in_changes_between_members_as_percent_of_their_mean_size": 12.8}, "r²SCAN-D4 against ωB97M-V": {"on_each_member's_sign": {"agree": 7, "disagree": 0}, "on_each_pair's_order": {"agree": 20, "disagree": 0, "too_close_to_tell": 1}, "mean_difference": 1.49, "mean_absolute_difference_as_percent_of_the_mean_size": 6.4, "mean_absolute_difference_in_changes_between_members_as_percent_of_their_mean_size": 15.7}, "LC-ωPBE-D3(BJ) against ωB97M-V": {"on_each_member's_sign": {"agree": 7, "disagree": 0}, "on_each_pair's_order": {"agree": 20, "disagree": 0, "too_close_to_tell": 1}, "mean_difference": 4.07, "mean_absolute_difference_as_percent_of_the_mean_size": 6.1, "mean_absolute_difference_in_changes_between_members_as_percent_of_their_mean_size": 9.0}, "CCSD(T) against ωB97M-V": {"on_each_member's_sign": {"agree": 7, "disagree": 0}, "on_each_pair's_order": {"agree": 20, "disagree": 0, "too_close_to_tell": 1}, "mean_difference": 4.06, "mean_absolute_difference_as_percent_of_the_mean_size": 6.1, "mean_absolute_difference_in_changes_between_members_as_percent_of_their_mean_size": 12.6}, "ωB97M-V in C-PCM against ωB97M-V": {"on_each_member's_sign": {"agree": 7, "disagree": 0}, "on_each_pair's_order": {"agree": 19, "disagree": 0, "too_close_to_tell": 2}, "mean_difference": -0.914, "mean_absolute_difference_as_percent_of_the_mean_size": 5.8, "mean_absolute_difference_in_changes_between_members_as_percent_of_their_mean_size": 15.0}}}, {"quantity": "the path's highest free energy above the separate reactants at 25 °C, in kJ/mol", "methods_and_checks": ["Each cluster is a free molecule, whose name gives the bond that breaks after a dash, or as atoms 1 and 2 of its SMILES, and one step's rate isn't a film's etch rate. The functionals' values are def2-TZVPD single points by PySCF 2.15.1, in SMD water unless another continuum is named, on B3LYP-D4's structures, which a learned potential proposed, and with B3LYP-D4's vibrations. Any CCSD(T) is Psi4 1.11's DLPNO, with MP2's correction to the basis limit and ωB97M-V's solvation. The separate reactants are the cluster alone, and the etchant with its waters, each at 1 mol/L but for water, which is pure. Every method's barrier is along the path whose top is the lowest found by ωB97M-V, though it may start from a minimum beside that path, and every method's highest free energy is on that same path, which needn't be the lowest by the other methods. These calculations missed their check against measurements. ωB97M-V's barriers are 13 kJ/mol (17%) off on average for molecules in water, and order 49 of 53 clearly different pairs rightly, but its differences are about as far off as the measured ones are large. Against films' etch rates it's 27 kJ/mol (30%) off for Si, Ge and their compounds, and 44 (54%) too low for metals' oxides. It orders only 24 of 35 clear pairs of films rightly, and wrongly makes nitride faster than silica in dilute HF, and Ge slower than Si in H₂O₂.", {"for": ["OH⁻", "H₃O⁺ (hydrolysis)", "F⁻", "HF₂⁻"], "about": "The continuum alone hydrates a small ion too weakly, so with few waters the separate reactants lie too high, by tens of kJ/mol where there are none, and the levels above them are too low. The barrier can still be much higher, with so little water to carry a proton or hydrate the group that leaves."}, {"for": ["OH⁻", "H₃O⁺ (hydrolysis)"], "about": "Water's own path also runs in such a bath, so a barrier above water's doesn't mean that this etchant slows the step."}], "members": [{"member": "water", "ωB97M-V": 150.6, "PBE0-D3(BJ)": 148.3, "r²SCAN-D4": 144.3, "LC-ωPBE-D3(BJ)": 153.4, "CCSD(T)": 159.6, "ωB97M-V in C-PCM": 152.3}, {"member": "OH⁻", "ωB97M-V": 9.4, "PBE0-D3(BJ)": 11.7, "r²SCAN-D4": 4.9, "LC-ωPBE-D3(BJ)": 16.3, "CCSD(T)": 12.3, "ωB97M-V in C-PCM": -13.0}, {"member": "H₃O⁺ (hydrolysis)", "ωB97M-V": 62.3, "PBE0-D3(BJ)": 63.8, "r²SCAN-D4": 67.4, "LC-ωPBE-D3(BJ)": 64.3, "CCSD(T)": 67.0, "ωB97M-V in C-PCM": 37.3}, {"member": "HF", "ωB97M-V": 96.6, "PBE0-D3(BJ)": 99.0, "r²SCAN-D4": 91.7, "LC-ωPBE-D3(BJ)": 98.8, "CCSD(T)": 108.1, "ωB97M-V in C-PCM": 102.0}, {"member": "F⁻", "ωB97M-V": -4.7, "PBE0-D3(BJ)": -3.0, "r²SCAN-D4": -14.3, "LC-ωPBE-D3(BJ)": 7.8, "CCSD(T)": -8.5, "ωB97M-V in C-PCM": -1.3}, {"member": "HF₂⁻", "ωB97M-V": 37.2, "PBE0-D3(BJ)": 45.8, "r²SCAN-D4": 36.4, "LC-ωPBE-D3(BJ)": 48.3, "CCSD(T)": 38.1, "ωB97M-V in C-PCM": 40.9}, {"member": "H₃PO₄", "ωB97M-V": 99.0, "PBE0-D3(BJ)": 97.5, "r²SCAN-D4": 97.7, "LC-ωPBE-D3(BJ)": 96.5, "CCSD(T)": 104.1, "ωB97M-V in C-PCM": 97.1}], "agreement": {"margin": 4.0, "all methods": {"on_each_member's_sign": {"agree": 5, "disagree": 2}, "on_each_pair's_order": {"agree": 18, "disagree": 2, "too_close_to_tell": 1}}, "PBE0-D3(BJ) against ωB97M-V": {"on_each_member's_sign": {"agree": 6, "disagree": 0, "too_close_to_tell": 1}, "on_each_pair's_order": {"agree": 20, "disagree": 0, "too_close_to_tell": 1}, "mean_difference": 1.81, "mean_absolute_difference_as_percent_of_the_mean_size": 4.4, "mean_absolute_difference_in_changes_between_members_as_percent_of_their_mean_size": 5.9}, "r²SCAN-D4 against ωB97M-V": {"on_each_member's_sign": {"agree": 7, "disagree": 0}, "on_each_pair's_order": {"agree": 20, "disagree": 0, "too_close_to_tell": 1}, "mean_difference": -3.19, "mean_absolute_difference_as_percent_of_the_mean_size": 7.1, "mean_absolute_difference_in_changes_between_members_as_percent_of_their_mean_size": 8.3}, "LC-ωPBE-D3(BJ) against ωB97M-V": {"on_each_member's_sign": {"agree": 6, "disagree": 1}, "on_each_pair's_order": {"agree": 20, "disagree": 0, "too_close_to_tell": 1}, "mean_difference": 5.0, "mean_absolute_difference_as_percent_of_the_mean_size": 8.7, "mean_absolute_difference_in_changes_between_members_as_percent_of_their_mean_size": 9.6}, "CCSD(T) against ωB97M-V": {"on_each_member's_sign": {"agree": 7, "disagree": 0}, "on_each_pair's_order": {"agree": 20, "disagree": 0, "too_close_to_tell": 1}, "mean_difference": 4.33, "mean_absolute_difference_as_percent_of_the_mean_size": 8.2, "mean_absolute_difference_in_changes_between_members_as_percent_of_their_mean_size": 9.1}, "ωB97M-V in C-PCM against ωB97M-V": {"on_each_member's_sign": {"agree": 5, "disagree": 1, "too_close_to_tell": 1}, "on_each_pair's_order": {"agree": 18, "disagree": 1, "too_close_to_tell": 2}, "mean_difference": -5.01, "mean_absolute_difference_as_percent_of_the_mean_size": 13.8, "mean_absolute_difference_in_changes_between_members_as_percent_of_their_mean_size": 21.1}}}, {"quantity": "the free energy of the whole reaction with the neutral reagent, between separate molecules with no explicit water at 25 °C, in kJ/mol", "methods_and_checks": ["Each cluster is a free molecule, whose name gives the bond that breaks after a dash, or as atoms 1 and 2 of its SMILES, and one step's rate isn't a film's etch rate. The functionals' values are def2-TZVPD single points by PySCF 2.15.1, in SMD water unless another continuum is named, on B3LYP-D4's structures, which a learned potential proposed, and with B3LYP-D4's vibrations. Any CCSD(T) is Psi4 1.11's DLPNO, with MP2's correction to the basis limit and ωB97M-V's solvation. The separate reactants are the cluster alone, and the etchant with its waters, each at 1 mol/L but for water, which is pure.", "Against eight measured equilibria, ωB97M-V's net reactions are 28 kJ/mol (109%) too favourable for the four in which HF replaces a borate's OH, and 6 (47%) off on average for the rest.", {"for": ["HF"], "about": "Against the NBS tables (Wagman et al., J. Phys. Chem. Ref. Data 11, Suppl. 2, 1982), ωB97M-V in SMD hydrates a lone HF 14 kJ/mol (43%) too weakly, and a water 4 kJ/mol (16%) too strongly, which by itself makes the side with HF too high."}], "members": [{"member": "water", "ωB97M-V": 4.8, "PBE0-D3(BJ)": 5.0, "r²SCAN-D4": 4.0, "LC-ωPBE-D3(BJ)": 6.6, "CCSD(T)": 6.9, "ωB97M-V in C-PCM": 5.6}, {"member": "HF", "ωB97M-V": -34.7, "PBE0-D3(BJ)": -32.7, "r²SCAN-D4": -36.9, "LC-ωPBE-D3(BJ)": -32.0, "CCSD(T)": -32.4, "ωB97M-V in C-PCM": -31.3}, {"member": "H₃PO₄", "ωB97M-V": 5.0, "PBE0-D3(BJ)": 4.6, "r²SCAN-D4": 5.5, "LC-ωPBE-D3(BJ)": 4.6, "CCSD(T)": 5.8, "ωB97M-V in C-PCM": 3.8}], "agreement": {"margin": 4.0, "all methods": {"on_each_member's_sign": {"agree": 1, "disagree": 0, "too_close_to_tell": 2}, "on_each_pair's_order": {"agree": 2, "disagree": 0, "too_close_to_tell": 1}}, "PBE0-D3(BJ) against ωB97M-V": {"on_each_member's_sign": {"agree": 3, "disagree": 0}, "on_each_pair's_order": {"agree": 2, "disagree": 0, "too_close_to_tell": 1}, "mean_difference": 0.6, "mean_absolute_difference_as_percent_of_the_mean_size": 5.8, "mean_absolute_difference_in_changes_between_members_as_percent_of_their_mean_size": 6.0}, "r²SCAN-D4 against ωB97M-V": {"on_each_member's_sign": {"agree": 2, "disagree": 0, "too_close_to_tell": 1}, "on_each_pair's_order": {"agree": 2, "disagree": 0, "too_close_to_tell": 1}, "mean_difference": -0.833, "mean_absolute_difference_as_percent_of_the_mean_size": 7.9, "mean_absolute_difference_in_changes_between_members_as_percent_of_their_mean_size": 6.8}, "LC-ωPBE-D3(BJ) against ωB97M-V": {"on_each_member's_sign": {"agree": 3, "disagree": 0}, "on_each_pair's_order": {"agree": 2, "disagree": 0, "too_close_to_tell": 1}, "mean_difference": 1.37, "mean_absolute_difference_as_percent_of_the_mean_size": 11.0, "mean_absolute_difference_in_changes_between_members_as_percent_of_their_mean_size": 7.8}, "CCSD(T) against ωB97M-V": {"on_each_member's_sign": {"agree": 3, "disagree": 0}, "on_each_pair's_order": {"agree": 2, "disagree": 0, "too_close_to_tell": 1}, "mean_difference": 1.73, "mean_absolute_difference_as_percent_of_the_mean_size": 11.7, "mean_absolute_difference_in_changes_between_members_as_percent_of_their_mean_size": 3.8}, "ωB97M-V in C-PCM against ωB97M-V": {"on_each_member's_sign": {"agree": 2, "disagree": 0, "too_close_to_tell": 1}, "on_each_pair's_order": {"agree": 2, "disagree": 0, "too_close_to_tell": 1}, "mean_difference": 1.0, "mean_absolute_difference_as_percent_of_the_mean_size": 12.1, "mean_absolute_difference_in_changes_between_members_as_percent_of_their_mean_size": 11.6}}}]}